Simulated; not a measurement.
{"formula": "Ba2EuTaO6", "space_group": "R-3", "property": "Bader charges", "method": {"name": "r²SCAN, with Bader's analysis of the density", "program": "our DFT code", "known_error": "In our tests on over 100 crystals, our DFT code's and VASP's mean charges of an element differed by 0.01 e in the median, and by about 0.3 e at most, in perchlorates, where our DFT code's match a calculation with all the electrons."}, "notes": ["A Bader charge is not an oxidation state: in a salt it's usually smaller, and in an alloy it also counts how the atoms share the space.", "Our own script averages the atoms' charges, and gives any maximum of the density on a bond between two like atoms of a non-metal or metalloid to those atoms.", "The values leave out spin–orbit coupling.", "The remaining notes are on the crystal's structure and ground state.", "r²SCAN puts Eu's filled 4f levels too high, which narrows the gap of a compound of divalent Eu or closes it, and its volume can be 5% too small. It also binds trivalent Eu too weakly, by about 0.6 eV for each Eu atom beyond its usual error, in our test against measurement.", "Beside the open 4f shell of trivalent Ce, Eu or Yb, the gap in r²SCAN usually opens at the 4f levels, and was 4 to 8 times too narrow in our tests on five oxides.", "r²SCAN can choose the wrong magnetic order, or give one to a crystal that really has none."], "caution": "The crystal's structure or ground state is in some doubt; see the notes after the results.", "values": {"mean_charges_e": {"Ba": 1.58, "Eu": 2.06, "Ta": 3.0, "O": -1.37}, "mean_basin_volumes_Å3": {"Ba": 23.2, "Eu": 14.5, "Ta": 8.9, "O": 14.2}}, "structure": {"cell": {"a": 6.053, "c": 14.617}, "sites": [["Ba", "6c", 0, 0, 0.2511], ["Eu", "3a", 0, 0, 0], ["Ta", "3b", 0, 0, 0.5], ["O", "18f", 0.0257, 0.4693, 0.2453]], "relaxed_in": "r²SCAN", "starting_structure": "a calculated one from the Materials Project"}, "ground_state": {"method": "r²SCAN", "program": "our DFT code", "energy_above_hull_meV_per_atom": 0, "magnetic_order": "ferromagnetic", "kind_of_order_is_decided_in_this_method": false}, "notes_on_the_results": {"notes": ["The remaining notes are on the crystal's structure and ground state.", "The crystal's relaxation began in space group I4/m with 10 atoms in the primitive cell, and didn't keep that symmetry.", "Its Eu has a moment of about 6 μB, which marks it as trivalent, or nearly so. The real trivalent ion has no moment in its ground state, since its orbital moment, which is left out here, cancels its spin. r²SCAN also puts its one empty majority-spin 4f level at or just above the Fermi level, which closes any real gap or makes it far too narrow."]}, "run_times": {"this_property": ["Our DFT code, r²SCAN single point with Bader charges (20 atoms, 126 k-points, spin-polarised): 67 s on 16 vCPUs (AMD EPYC)."]}}